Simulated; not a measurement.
{"film": "amorphous In–Ga–Zn oxide (In:Ga:Zn = 1:3:6)", "defect": "one F in place of an O", "series": "F atoms in place of O in amorphous In–Ga–Zn oxide (In:Ga:Zn = 1:3:6), from site to site", "method": "Plane-wave PAW DFT in our DFT code, at the one k-point (¼, ¼, ¼) and at the film's own fixed lattice. r²SCAN found the structures, with the middle of a smooth cutoff at 330 eV in the searches and then at 540 eV. HSE06, DD-PBE0 and HISS are single points at those structures, at 510 eV. DD-PBE0 has 1/ε∞ = 0.288 of exact exchange, by the film's calculated ε∞, and HISS is a double range-separated hybrid. An even number of electrons was relaxed without spin, and then tested for a lower magnetic state in r²SCAN, but not in the hybrids. \"HSE06, relaxed\" is no single point, but has each structure converged again in HSE06. At each charge DFT relaxed starting structures about the site. Where a first round of those gave a form of the wanted sort, with an even number of electrons, a learned potential proposed more. The lowest form of that sort was taken, which needn't be the lowest in the cell. Where hops were searched, it then settled, step by step, into any lower minimum that it reaches with its charge kept, either over less than 0.2 eV or, if that minimum is no hop away, by a way no higher than its lowest hop. The film wasn't annealed about it. At +1 it's the ion F⁻ at the chosen O's site, or within 2.5 Å of it. At −1, r²SCAN searched for a form that traps two further electrons on metals, of which one lies within 4.2 Å of that site or of the ion. Where there is none, or the level (+1/−1) lies over the conduction edge, it's a shallow donor as far as this search shows, and any such trap is at most metastable. Its starts had the ion at or beside its site, so that form and level are for an ion that has had no time to diffuse away. Parting into a neutral vacancy and a distant ion is often lower, and is estimated apart, where both were calculated. That adds the vacancy's formation energy to that of the added ion that is its cell's lowest in r²SCAN, with no interaction or barrier. Charge 0 wasn't searched, since all three traps of one electron that we tested gave it to the band in a larger cell. A formation energy has the Fermi level at the same method's conduction edge, counts F from ½F₂ and O from ½O₂ at rest, and has Kumagai and Oba's correction for a charge's images. A level (q/q′) is the Fermi level at which those charges' lowest forms tie. Unless they say otherwise, levels are counted from the same method's conduction edge in the perfect cell, with its atoms at rest, so a positive one is in the band. The valence edge is that cell's highest filled level, and a level under it means that the holes would rather be in the band. Two charges' forms may lie at different places, and what is calculated from both then includes the energy of that move. The edges are from a 2×2×2 mesh through Γ. Electrons that spread over more than a quarter of the atoms are the band's, and give no value. Atoms' charges and spins, lengths and harmonic wavenumbers are r²SCAN's, the last with all but the defect's own atoms held. A free energy adds the ideal gases, those atoms' modes and an O₂'s spin states, less the chosen O's three modes for each O of the film that those atoms include or replace, and no other change in the film's vibrations or edges. To see whether the glass itself had relaxed, each of r²SCAN's forms was undone and relaxed, which can miss a gain. A form one hop away wasn't, and may include one. It's the end of a hop that was recorded, and others may end lower. In, Ga and Zn count as bonded to O, F or N within 2.65, 2.35 and 2.5 Å, and to Cl within 0.35 more. Two anions are bonded within 2.1 Å, or 2.3 with Cl. A metal's count of O leaves out an added O₂. Its bond to O is broken or made if it passes that length by 0.15 Å on both sides. Coordinates are in Å from the middle of the defect's anions, or from the O that has most of a lone hole, as are a form's distances to the chosen site and to other forms. The film's change leaves out any atom that is added or taken out, with its bonds.", "film's_making": "The film is modelled by 8 cubic, periodic and stoichiometric cells of 154 atoms, with no surface and no hydrogen of their own. A learned potential cooled each from a melt, at 10 K/ps from 1,900 to 700 K, at no pressure. r²SCAN relaxed the cells to zero pressure, though a cube keeps a shear stress of about 1 GPa, and aged them: it put a vacancy (neutral, and +2) or a proton at each O, or a hydride beside each metal atom, relaxed, undid that and relaxed again, and kept any form that was over 0.04 eV lower with no O–O or metal–metal bond. A wider search can still find lower ones. A sputtered or ALD film isn't made so, and its structure may differ.", "known_errors": "At 30 sites of ten such defects in three compositions, r²SCAN's search was repeated with up to twice the starts and other random shakes. Of their 55 forms, 51 kept their energy within 0.05 eV. The other four differed by 0.3 to 0.5 eV (20 to 35% of r²SCAN's mean gap), two each way, so a search can miss a lower form. The two that fell were among the five traps beside F or Cl, so the level (+1/−1) may well be too high, there by 0.15 eV. In cells four times as large, relaxed again in r²SCAN at the lower cutoff and with no new search, 55 formation energies moved by 0.13 eV, and 39 levels by 0.12 (root mean squares; both about 9% of that gap). Those of charged added O, of two holes and of two trapped electrons moved by up to 0.5. At the same structures, 16 r²SCAN levels differed in VASP by 0.04 eV, and 47 formation energies by 0.08 (root mean squares; 3 and 6% of that gap). From each method's conduction edge, 27 two-electron levels of added O, and of N, F or Cl in an O's place, lay on average 0.60 eV higher in r²SCAN than in the RPA with G₀W₀'s edge, and 0.42 higher in HSE06 (20 and 14% of G₀W₀'s gap). DD-PBE0's and HISS's differed from the RPA's by 2 and 4% of it (root mean squares).", "lab_check": "No energy or level of this defect in an amorphous film was compared with a measurement, so those and their trends with composition are unchecked. In crystals, the enthalpies of making ZnF₂ and GaF₃ from their metals' oxides and F₂, with O₂ given off, were compared with measured ones, at 298 K and with r²SCAN's harmonic modes. HSE06's were 2.5% off (0.05 eV for each F; a root mean square), within our bar of 0.2 eV, r²SCAN's and DD-PBE0's 3%, and HISS's 6%. In crystalline In₂O₃ and ZnO, r²SCAN's search found no form that traps further electrons. That agrees with measured films of In₂O₃ and (Mg,Zn)O, in which F is a shallow donor, though most of their F gives no carrier. HSE06's gap of amorphous InGaZnO₄ is 21% under measured ones, and DD-PBE0's and HISS's are 8 to 9% over.", "cell": {"atoms": "In7 Ga21 Zn42 O84", "side_Å": 12.59, "film's_density_g/cm³": 5.44}, "site": "cell 7, site 91 (Zn4), an O that was chosen at random, apart from its cell's others", "that_O_in_the_perfect_film": {"its_metals_(and_how_many_O_each_has)": "Zn at 1.93 Å (4 O), Zn at 1.98 Å (4 O), Zn at 2.00 Å (4 O), Zn at 2.11 Å (4 O)", "Bader_charge_e": -1.26, "electron's_potential_energy_over_the_mean_at_O_eV": -0.01, "atoms_within_3.5_Å_of_it_xyz": "O 0.00 0.00 0.00; Zn 0.58 1.18 -1.42; Zn 1.06 0.62 1.55; Zn -1.97 0.28 0.21; Zn 0.69 -1.63 -1.15; O 2.47 -0.91 -1.31; O 2.34 -0.73 1.87; O -0.73 -1.94 -2.42; O -2.81 -0.75 -1.34; O -0.33 0.83 -3.10; O -0.37 2.94 -1.28; O -2.55 -0.53 1.90; O -2.54 2.14 0.21; O 0.16 1.01 3.25; Ga -1.75 -0.39 -3.00"}, "cell's_gap_eV": {"r²SCAN": 1.67, "HSE06": 2.87, "DD-PBE0": 3.94, "HISS": 3.77, "HSE06, relaxed": 2.91}, "calculated_static_permittivity_in_the_correction": 11.7, "charges": [{"charge": "+1", "starting_structures": "22", "it_is": "a fluoride ion", "its_anions": [{"atom": "F", "its_metals_(and_how_many_O_each_has)": "Zn at 1.99 Å (3 O), Zn at 2.08 Å (3 O), Zn at 2.17 Å (3 O)", "Bader_charge_e": -0.79}], "from_the_chosen_site_Å": 0.41, "film's_change": {"furthest_move": "Zn by 0.62 Å", "move_over_0.5_Å": "1 Zn"}, "atoms_within_3.5_Å_xyz": "F 0.00 0.00 0.00; Zn 0.77 0.81 -1.65; Zn 1.30 0.40 1.57; Zn -2.16 0.00 0.06; O -0.26 2.54 -1.47; O 2.27 -1.18 1.59; Zn 0.98 -2.25 -1.88; O -2.48 1.87 -0.01; O -2.47 -0.88 1.73; O 2.49 -1.21 -1.56; O 0.23 0.70 3.13; O -0.19 0.36 -3.23; O -2.70 -1.10 -1.51; O 2.47 1.97 1.37", "its_own_atoms'_wavenumbers_cm⁻¹": [342, 275, 168], "formation_energy_eV": {"r²SCAN": -0.85, "HSE06": -0.6, "DD-PBE0": -0.18, "HISS": -0.31, "HSE06, relaxed": -0.58}, "of_which_the_images'_correction_in_r²SCAN_eV": 0.13, "to_add_for_a_free_energy_eV": {"against": "1 bar of F₂ and 0.2 bar of O₂", "100 °C": -0.07, "250 °C": -0.1, "400 °C": -0.14}}, {"charge": "−1", "starting_structures": "39, of which 27 shared their charge with a band, or had no bond to hold it", "it_is": "a fluoride ion, with two electrons trapped near it", "its_anions": [{"atom": "F", "its_metals_(and_how_many_O_each_has)": "Zn at 1.97 Å (3 O), Zn at 2.07 Å (3 O)", "Bader_charge_e": -0.79}], "trapped_electrons": {"of_the_highest_filled_level": "Zn with 3 O has 20% (and gains 0.54 e), Zn with 3 O has 19% (and gains 0.45 e), Zn with 3 O has 6% (and gains 0.08 e)", "closest_of_those_metals": "Zn–Zn at 2.52 Å, against 3.06 in the perfect film"}, "from_the_chosen_site_Å": 1.55, "film's_change": {"furthest_move": "Zn by 0.36 Å"}, "atoms_within_3.5_Å_xyz": "F 0.00 0.00 0.00; Zn 1.23 -0.34 -1.50; Zn -1.29 1.62 -0.04; O -0.22 -0.60 -2.76; Zn 1.53 2.17 1.07; O -2.12 1.00 1.64; O -2.26 0.67 -1.63; Zn 1.01 2.64 -1.36; Zn -0.49 -2.46 -1.89; O 1.36 -2.37 -1.59; O 2.79 0.78 1.53; O -1.95 -2.55 -0.69; Ga -2.90 -1.03 -1.17; O 2.97 0.44 -1.60", "its_own_atoms'_wavenumbers_cm⁻¹": [350, 228, 150], "trapped_electrons'_Kohn–Sham_level_from_the_conduction_edge_eV": {"r²SCAN": -0.29, "HSE06": -0.87, "DD-PBE0": -1.79, "HISS": -1.28, "HSE06, relaxed": -0.92}, "formation_energy_eV": {"r²SCAN": 0.69, "HSE06": 0.52, "DD-PBE0": 0.11, "HISS": 0.39, "HSE06, relaxed": 0.49}, "of_which_the_images'_correction_in_r²SCAN_eV": 0.12, "to_add_for_a_free_energy_eV": {"against": "1 bar of F₂ and 0.2 bar of O₂", "100 °C": -0.08}}], "between_the_charges'_forms_in_r²SCAN_Å": {"+1 and −1": 1.8}, "levels_from_the_conduction_edge_eV": {"(+1/−1)": {"r²SCAN": 0.77, "HSE06": 0.56, "DD-PBE0": 0.15, "HISS": 0.35, "HSE06, relaxed": 0.54}}, "stablest_of_these_charges_at_the_conduction_edge,_before_any_hop": {"r²SCAN": "+1", "HSE06": "+1", "DD-PBE0": "+1", "HISS": "+1", "HSE06, relaxed": "+1"}, "those_methods_agree_on_it": true, "formation_energy_of_this_site's_bare_vacancy,_before_any_settling_elsewhere,_by_charge_eV": {"+2": {"r²SCAN": 4.34, "HSE06": 4.76, "DD-PBE0": 5.71, "HISS": 5.81, "HSE06, relaxed": 4.79}, "0": {"r²SCAN": 3.73, "HSE06": 3.6, "DD-PBE0": 3.68, "HISS": 4.02, "HSE06, relaxed": 3.6}}, "energy_of_filling_it_from_½F₂,_with_electrons_at_the_conduction_edge_eV": {"from charge 0 to +1": {"r²SCAN": -4.58, "HSE06": -4.21, "DD-PBE0": -3.87, "HISS": -4.33, "HSE06, relaxed": -4.18}, "from charge +2 to +1": {"r²SCAN": -5.19, "HSE06": -5.36, "DD-PBE0": -5.89, "HISS": -6.12, "HSE06, relaxed": -5.38}}, "if_it_parts_into_that_vacancy_and_a_distant_ion": {"added_ions_compared_in_this_cell": 2, "formation_energy_of_the_lowest_at_−1_eV": {"r²SCAN": -3.25, "HSE06": -3.23, "DD-PBE0": -3.74, "HISS": -3.83, "HSE06, relaxed": -3.24}, "its_sum_with_the_neutral_vacancy's_eV": {"r²SCAN": 0.48, "HSE06": 0.38, "DD-PBE0": -0.05, "HISS": 0.19, "HSE06, relaxed": 0.36}, "that_sum_over_the_searched_form_at_−1_eV": {"r²SCAN": -0.2, "HSE06": -0.14, "DD-PBE0": -0.17, "HISS": -0.2, "HSE06, relaxed": -0.14}, "level_(+1/−1)_with_that_sum,_from_the_conduction_edge_eV": {"r²SCAN": 0.66, "HSE06": 0.49, "DD-PBE0": 0.06, "HISS": 0.25, "HSE06, relaxed": 0.47}}, "notes": ["At charge −1, in r²SCAN, the highest filled level lies over the conduction edge or within 0.3 eV of it, so in a larger cell the band may take its electrons.", "In r²SCAN, HSE06, DD-PBE0, HISS and relaxed HSE06 it's a shallow donor here, unless the ion can leave its site behind, and this form at −1 is at most metastable."], "note_on_the_runs": "A run of rough relaxations has up to four, with the time of all and the steps of the longest.", "run_times": ["rough r²SCAN relaxations of a search, in our DFT code, 21 runs (154 atoms): 64 to 1,125 s each on 4 vCPUs (AMD EPYC, Intel Xeon).", "relaxations with a learned potential, and not DFT (154 atoms): 6 s on one shared H100.", "r²SCAN relaxation and single point, in our DFT code, 2 runs (154 atoms): 178 to 407 s each on 8 vCPUs (AMD EPYC, Intel Xeon).", "single points in HSE06, DD-PBE0, HISS, with the search for lower states, in our DFT code, 2 runs (154 atoms): 57 to 63 s each on one H100.", "HSE06 relaxation and single point, in our DFT code, 2 runs (154 atoms): 23 to 27 s each on one H100.", "r²SCAN force constants by finite differences, in our DFT code, 3 runs (154 atoms): 155 to 241 s each on 8 vCPUs (AMD EPYC, Intel Xeon).", "the molecule F₂ in each method, with its modes, in our DFT code (2 atoms): 238 s on 8 vCPUs (AMD EPYC 9755).", "the molecule O₂ in each method, in our DFT code (2 atoms): 270 s on 8 vCPUs (AMD EPYC).", "rough r²SCAN relaxations of a search, in our DFT code (154 atoms): 41 s on 8 vCPUs (AMD EPYC).", "r²SCAN relaxation and single point, in our DFT code (154 atoms): 21 s on one H200.", "single points in HSE06, DD-PBE0, HISS, with the search for lower states, in our DFT code (154 atoms): 49 s on one H200.", "HSE06 relaxation and single point, in our DFT code (154 atoms): 24 s on one H200.", "single points in r²SCAN, HSE06, DD-PBE0, HISS, with the search for lower states, in our DFT code (154 atoms): 91 s on one H200.", "single points in HSE06, with the search for lower states, in our DFT code (154 atoms): 38 s on one H200."]}